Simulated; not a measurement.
{"formula": "BaC8", "space_group": "Fddd", "property": "relaxed structure and formation energy", "method": {"name": "r²SCAN", "program": "dft", "known_error": "On alloys and other crystals with few anions or none in our tests, it missed measured formation enthalpies by 0.05 eV per atom and volumes by 1.5% on average. Its competing phases and elements may have used any of our builds. Put on one zero, their energies agreed within 0.13 meV per atom in nine of ten, but about one magnetic run in fifty ended in another state."}, "notes": ["A learned potential took the relaxation's first steps, and DFT finished it. No distortion of lower symmetry was looked for, except any that an order of spins or orbitals brings, so the crystal may be unstable against one.", "The hull is built from a list of measured and predicted phases of these elements, in the same method. Most of those were relaxed by a learned potential and then loosely by DFT, which in a few left the potential's cell as it was.", "The states at the Fermi level are averaged over about 0.1 eV.", "A label such as C1 counts that element's sites, in the structure's order.", "The formation energy is relative to bcc Ba and graphite.", "Our list of phases has no other structure of this formula, so none was compared."], "structure": {"origin_choice": 2, "cell": {"a": 4.969, "b": 8.61, "c": 20.711}, "sites": [["Ba", "8a", 0.125, 0.125, 0.125], ["C", "32h", 0.1247, 0.2918, 0], ["C", "32h", 0.1246, 0.2916, 0.7475]], "relaxed_in": "r²SCAN", "before_relaxation": {"source": "a calculated one from the Open Quantum Materials Database", "space_group": "Fddd", "origin_choice": 2, "cell": {"a": 4.985, "b": 8.637, "c": 20.767}, "sites": [["Ba", "8a", 0.125, 0.125, 0.125], ["C", "32h", 0.1247, 0.2918, 0], ["C", "32h", 0.1246, 0.2916, 0.7476]]}}, "values": {"formation_energy_eV_per_atom": -0.112, "energy_above_hull_meV_per_atom": 0, "cohesive_energy_eV_per_atom": 7.11, "band_gap_eV": 0.0, "states_at_fermi_level_per_eV_per_atom": 0.19, "unenhanced_sommerfeld_coefficient_mJ_per_K2_per_mol_of_atoms": 0.44, "density_g_per_cm3": 3.5, "volume_Å3_per_atom": 12.31, "magnetic_order": "none", "dimensions_of_bonding": 3, "is_polar": false, "nearest_neighbours_Å": {"C–C": 1.43, "Ba–C": 2.96}, "neighbours": {"Ba": "12 C (8 at 2.96 and 4 at 3.01 Å)", "C1": "3 C at 1.44 Å and 2 Ba at 2.96 Å", "C2": "3 C (1 at 1.43 and 2 at 1.44 Å) and 1 Ba at 3.01 Å"}, "lowest_mixture_of_other_formulas": [{"formula": "BaC6", "space_group": "P6_3/mmc", "share_of_atoms": 0.778, "formation_energy_eV_per_atom": -0.142, "structure_is_from": "the Materials Project"}, {"formula": "C", "share_of_atoms": 0.222}], "energy_above_that_mixture_meV_per_atom": -1}, "notes_on_the_results": {"notes": ["Through its 12 C, Ba shares edges with 4 Ba.", "The relaxed crystal is itself among the listed phases, one from OQMD.", "No moments survive from a start with parallel spins.", "Its electrons could fill whole bands, but these overlap the next by at least 1.59 eV."]}, "run_times": {"relaxation_and_ground_state": ["The learned potential PET-MAD, first guess at the structure, which DFT may not use (18 atoms): 9 s on 4 vCPUs (AMD EPYC).", "r²SCAN single point, 2 runs (18 atoms): 16 s (160 k-points, light settings) and 19 s (48 k-points, spin-polarised) on 4 vCPUs (AMD EPYC).", "r²SCAN single point, 2 runs (18 atoms): 10 s (400 k-points) and 10 s (160 k-points, spin-polarised, light settings) on 16 vCPUs (AMD EPYC).", "r²SCAN relaxation, 2 runs (18 atoms): 11 s (189 k-points, 7 steps) and 18 s (400 k-points, 6 steps) on 16 vCPUs (AMD EPYC).", "r²SCAN single point with band energies (18 atoms, 243 k-points, bands at 176 k-points): 11 s on 16 vCPUs (AMD EPYC).", "Together these used 19 vCPU-minutes."]}}